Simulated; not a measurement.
{"formula": "Y5Ir2Sb", "space_group": "I4/mcm", "property": "relaxed structure and formation energy", "method": {"name": "r²SCAN", "program": "dft", "known_error": "On alloys and other crystals with few anions or none in our tests, it missed measured formation enthalpies by 0.05 eV per atom and volumes by 1.5% on average. Its competing phases and elements may have used any of our builds. Put on one zero, their energies agreed within 0.13 meV per atom in nine of ten, but about one magnetic run in fifty ended in another state."}, "notes": ["A learned potential took the relaxation's first steps, and DFT finished it. No distortion of lower symmetry was looked for, except any that an order of spins or orbitals brings, so the crystal may be unstable against one.", "The values with spin–orbit coupling rest on a further run, with no atom moved. All the others leave it out.", "The hull is built from a list of measured and predicted phases of these elements, in the same method. Most of those were relaxed by a learned potential and then loosely by DFT, which in a few left the potential's cell as it was.", "In our tests the cohesive energies of 22 transition metals missed by 0.4 eV per atom on average, and a compound carries its elements' errors in proportion.", "The states at the Fermi level are averaged over about 0.1 eV.", "A label such as Y1 counts that element's sites, in the structure's order.", "The formation energy is relative to hcp Y (ferromagnetic in r²SCAN, unlike the real metal; the moments lower that metal by about 40 meV per Y atom), fcc Ir and rhombohedral Sb.", "Our list of phases has no other structure of this formula, so none was compared."], "structure": {"cell": {"a": 7.769, "c": 13.443}, "sites": [["Y", "4c", 0, 0, 0], ["Y", "16l", 0.1573, 0.6573, 0.1345], ["Ir", "8h", 0.3601, 0.8601, 0], ["Sb", "4a", 0, 0, 0.25]], "relaxed_in": "r²SCAN", "before_relaxation": {"source": "a calculated one, made by putting other elements into a structure from the Materials Project or the Crystallography Open Database and relaxing it with the learned potential PET-OMat", "space_group": "I4/mcm", "cell": {"a": 7.796, "c": 13.449}, "sites": [["Y", "4c", 0, 0, 0], ["Y", "16l", 0.1577, 0.6577, 0.1341], ["Ir", "8h", 0.3604, 0.8604, 0], ["Sb", "4a", 0, 0, 0.25]]}}, "values": {"formation_energy_eV_per_atom": -0.91, "energy_above_hull_meV_per_atom": 34, "cohesive_energy_eV_per_atom": 5.58, "band_gap_eV": 0.0, "states_at_fermi_level_per_eV_per_atom": 0.83, "unenhanced_sommerfeld_coefficient_mJ_per_K2_per_mol_of_atoms": 1.95, "density_g_per_cm3": 7.78, "volume_Å3_per_atom": 25.36, "magnetic_order": "none", "formation_energy_with_spin_orbit_eV_per_atom": -0.906, "band_gap_with_spin_orbit_eV": 0.0, "states_at_fermi_level_with_spin_orbit_per_eV_per_atom": 0.74, "dimensions_of_bonding": 3, "is_polar": false, "nearest_neighbours_Å": {"Y–Ir": 2.87, "Y–Sb": 3.32}, "neighbours": {"Y1": "4 Ir at 3.00 Å, 2 Sb at 3.36 Å and 8 Y at 3.44 Å", "Y2": "3 Ir (1 at 2.87 and 2 at 2.94 Å), 2 Sb at 3.32 Å and 5 Y at 3.44 to 3.71 Å", "Ir": "8 Y (2 at 2.87, 4 at 2.94 and 2 at 3.00 Å) and 1 Ir at 3.07 Å", "Sb": "10 Y (8 at 3.32 and 2 at 3.36 Å)"}, "lowest_mixture_of_other_formulas": [{"formula": "Y5Ir3", "space_group": "P4/ncc", "share_of_atoms": 0.5, "formation_energy_eV_per_atom": -0.832, "structure_is_from": "the Materials Project"}, {"formula": "Y5IrSb2", "space_group": "Pnma", "share_of_atoms": 0.5, "formation_energy_eV_per_atom": -1.056, "structure_is_by_analogy": true}], "energy_above_that_mixture_meV_per_atom": 34}, "notes_on_the_results": {"notes": ["No lower state came from starting with parallel or opposed spins. The first, coarse run had moments, which died in the relaxation."]}, "run_times": {"relaxation_and_ground_state": ["The learned potential PET-MAD, first guess at the structure, which DFT may not use (16 atoms): 10 s on 4 vCPUs (AMD EPYC).", "r²SCAN single point, 11 runs (16 atoms): from 10 s (75 k-points, light settings) to 29 s (75 k-points, spin-polarised, light settings) on 4 vCPUs (AMD EPYC), summing to 4.0 min.", "r²SCAN single point, 7 runs (spin-polarised, light settings): from 13 s (16 atoms, 75 k-points) to 31 s (32 atoms, 64 k-points) on 16 vCPUs, summing to 2.1 min.", "r²SCAN relaxation, 2 runs (16 atoms, 5×5×5 k-mesh, spin-polarised, 5 steps): 27 to 30 s each on 16 vCPUs (AMD EPYC).", "r²SCAN single point with band energies (16 atoms, 5×5×5 k-mesh, bands at 70 k-points): 12 s on 16 vCPUs (AMD EPYC).", "r²SCAN single point with density of states (16 atoms, 75 k-points, 600-point k-mesh for the density of states): 12 s on 16 vCPUs (AMD EPYC).", "r²SCAN+SOC single point with density of states (16 atoms, 75 k-points, 600-point k-mesh for the density of states): 37 s on 16 vCPUs (AMD EPYC).", "Together these used 81 vCPU-minutes."]}}